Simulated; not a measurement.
{"formula": "Ba2Fe2O5", "space_group": "P4/mmm", "property": "magnetic ordering temperature, exchange couplings and magnons", "method": {"name": "r²SCAN linear response, with a classical Monte Carlo", "program": "The DFT code and UppASD 6.0.2", "known_error": "On insulators it came within a fifth of the measured ordering temperature for 10 of 16 in our first test, but within a quarter for only 3 of 11 in a second, where it gave 0.5 to 5 times the measured one."}, "notes": ["The spins are turned slightly, with all the electrons free to relax, and the energy is mapped on E = −Σ J e·e over pairs of unit vectors, so a positive J favours parallel spins.", "The magnons are from linear spin-wave theory without anisotropy.", "The response is on a k-mesh of 72 points, with 192 empty bands and a smearing of 0.05 eV.", "The response leaves out the U with which the crystal was relaxed.", "The Curie–Weiss temperature is much rougher than an ordering temperature, and can have the wrong sign where couplings compete.", "A coupling's neighbours are the number of such pairs that an atom of its first site has, on average.", "With the same couplings, quantum spins S would have mean-field and Curie–Weiss temperatures (S + 1)/S times as large as these classical ones.", "For Cr, Mn, Fe and Ni, r²SCAN's couplings are about 1.1 to 1.7 times too strong (judging by Alaei et al., arXiv:2504.15764). Classical spins order too low, which partly hides that in the temperature.", "The remaining notes are on the crystal's structure and ground state.", "In our tests on oxides, the gap in r²SCAN with a U missed measured ones by 0.5 eV on average, and was about as often too wide as too narrow.", "r²SCAN+U can choose the wrong magnetic order, or give one to a crystal that really has none."], "caution": "The crystal's structure or ground state is in some doubt; see the notes after the results.", "values": {"neel_temperature_K": 609, "mean_field_temperature_K": 1120, "curie_weiss_temperature_K": -1160, "model_keeps_the_order": true, "magnon_bandwidth_meV": 125, "fastest_magnon_speed_km_per_s": 45, "slowest_magnon_speed_km_per_s": 11, "mean_spins_with_what_they_induce_μB": {"Fe": 4.58}, "chief_couplings": [{"pair": "Fe–Fe", "distance_Å": 3.78, "neighbours": 1, "spins": "opposed", "J_meV": -108.2}, {"pair": "Fe–Fe", "distance_Å": 3.98, "neighbours": 4, "spins": "opposed", "J_meV": -45.6}, {"pair": "Fe–Fe", "distance_Å": 4.36, "neighbours": 1, "spins": "opposed", "J_meV": -2.3}, {"pair": "Fe–Fe", "distance_Å": 5.49, "neighbours": 4, "spins": "parallel", "J_meV": -2.7}]}, "structure": {"cell": {"a": 3.983, "c": 8.133}, "sites": [["Ba", "1a", 0, 0, 0], ["Ba", "1b", 0, 0, 0.5], ["Fe", "2h", 0.5, 0.5, 0.2322], ["O", "1c", 0.5, 0.5, 0], ["O", "4i", 0, 0.5, 0.2706]], "relaxed_in": "r²SCAN+U (U = 2.5 eV on Fe)", "starting_structure": "a calculated one from the Materials Project"}, "ground_state": {"method": "r²SCAN+U", "program": "dft", "energy_above_hull_meV_per_atom": 44, "magnetic_order": "antiferromagnetic"}, "notes_on_the_results": {"notes": ["In this calculation it is an insulator.", "All of one atom's couplings add up to: Fe +290 meV. In such a sum each counts as positive where it favours this order. The model fades them out between 7 and 14 Å, and each sum is of the faded ones, though the chief couplings are given whole. In the model, parallel spins lie 295 meV per spin above this order, with the structure held.", "In the model this order is stable against every small turn, so no spiral, canting or other order lies lower.", "The remaining notes are on the crystal's structure and ground state.", "The crystal lies 44 meV per atom above another structure of this formula, one from the Materials Project in space group P2_1/c."]}, "run_times": {"this_property": ["r²SCAN single point (18 atoms, 64 k-points, spin-polarised, light settings): 21 s on 4 vCPUs (Intel Xeon).", "r²SCAN single point with exchange couplings (18 atoms, 72 k-points, spin-polarised): 5.1 min on 16 vCPUs (Intel Xeon).", "UppASD, classical Heisenberg Monte Carlo temperature scan with the model's ground state and spin waves (4 spins and 356 couplings per cell, supercells of some thousands of spins): 30 s on 16 vCPUs (AMD EPYC).", "Together these used 90 vCPU-minutes."]}}